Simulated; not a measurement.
{"formula": "BaNiSn3", "space_group": "I4mm", "property": "electric field gradients and quadrupole couplings", "method": {"name": "r²SCAN", "program": "our DFT code", "known_error": "In our tests on 74 crystals, 83 quadrupole couplings of various elements lay typically 10% from the measured ones, and within 25% four times in five, though small ones can be far off."}, "notes": ["The gradients are for atoms at rest. Vzz is the tensor's principal value of largest size. A coupling is the size of eQVzz/h, for the isotope's tabulated quadrupole moment Q (Stone, IAEA, INDC(NDS)-0833, 2021). A site's number counts its element's sites in the structure's order.", "Spin–orbit coupling is left out, which can move the gradients at and beside Sn. In our tests it moved some heavy elements' by next to nothing, and Bi's in Bi₂Se₃ by over half.", "The gradient at Ni is less sure than the known error says. In our repeats of gradients over 0.3 × 10²¹ V/m² that passed our other checks, our DFT code's and VASP's sizes differed by over a quarter at 17 of 48 sites of Ni and 12 of 44 of Ir, against 4% of all others."], "caution": "Some of these results are doubtful; see the notes after them.", "values": {"sites": {"Ba": {"Vzz_1e21_V_per_m2": 1.84, "asymmetry": 0.0, "Vzz_axis": "along c (towards a neighbouring Ni)", "isotope": "137Ba", "quadrupole_coupling_size_MHz": 10.5, "highest_NQR_line_MHz": 5.25}, "Ni": {"Vzz_1e21_V_per_m2": -1.92, "asymmetry": 0.0, "isotope": "61Ni", "quadrupole_coupling_size_MHz": 7.52, "highest_NQR_line_MHz": 3.76}, "Sn1": {"Vzz_1e21_V_per_m2": -7.81, "asymmetry": 0.0}, "Sn2": {"Vzz_1e21_V_per_m2": 19.7, "asymmetry": 0.12}}}, "structure": {"cell": {"a": 4.833, "c": 10.97}, "sites": [["Ba", "2a", 0, 0, 0], ["Ni", "2a", 0, 0, 0.3415], ["Sn", "2a", 0, 0, 0.5738], ["Sn", "4b", 0, 0.5, 0.2511]], "relaxed_in": "r²SCAN", "starting_structure": "a calculated one from the Materials Project"}, "ground_state": {"method": "r²SCAN", "program": "our DFT code", "energy_above_hull_meV_per_atom": 10, "magnetic_order": "none"}, "notes_on_the_results": {"notes": ["At Ni, Sn1 and Sn2, a coarser mesh of k-points may change the gradient by up to a quarter, or by 0.04 × 10²¹ V/m² where it is small."]}, "run_times": {"this_property": ["Our DFT code, r²SCAN single point with electric field gradients, 2 runs (5 atoms): 17 s (1,600 k-points) and 32 s (3,200 k-points) on 4 vCPUs (AMD EPYC)."]}}